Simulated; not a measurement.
{"formula": "BeSnSb2", "space_group": "I-42d", "property": "surface energy and band edges", "of": {"face": "(1 1 2)", "terminations": ["Sb, with Sb at 0.37 Å and BeSn at 1.06 Å beneath it as cut", "BeSn, with Sb at 0.69 Å beneath it as cut"]}, "method": {"name": "r²SCAN+rVV10 on a slab", "program": "dft"}, "notes": ["The cut breaks 3.1 Be–Sb (2.46 Å) and 3.1 Sn–Sb (2.82 Å) bonds per nm², for the two new faces together.", "The slab's two sides differ, so its energy and stress are their means, and any pair of numbers is in the order of the terminations.", "The slab is bare and stoichiometric. A learned potential (PET-OMat) chose its cut.", "The values leave out spin–orbit coupling.", "The remaining notes are on the crystal's structure and ground state.", "With spin–orbit coupling a gap in r²SCAN+rVV10 is usually too narrow, so it needn't be nearer the real one than the gap without."], "caution": "Some of these results are doubtful; see the notes after them.", "values": {"mean_surface_energy_J_per_m2": null, "ionisation_energy_eV": null, "electron_affinity_eV": null}, "structure": {"cell": {"a": 6.054, "c": 12.141}, "sites": [["Be", "4a", 0, 0, 0], ["Sn", "4b", 0, 0, 0.5], ["Sb", "8d", 0.1978, 0.25, 0.125]], "relaxed_in": "r²SCAN+rVV10", "starting_structure": "a calculated one, made by putting other elements into a structure from the Materials Project or the Crystallography Open Database and relaxing it with the learned potential PET-OMat", "slab": {"atoms": 40, "thickness_A": 17.5, "surface_cell": {"a": 7.43, "b": 8.56, "gamma": 90.0}}}, "ground_state": {"method": "r²SCAN+rVV10", "program": "dft", "energy_above_hull_meV_per_atom": 0, "magnetic_order": "none"}, "notes_on_the_results": {"notes": ["As cut, the slab seems to have an electric field inside, from a polar cut or from charge that passes between its sides, and it wasn't relaxed. Another termination of this face needn't have one. Such a field tilts a slab's levels, and makes its energy depend on its thickness. So its figures are unreliable, and none is given as a value.", "The remaining notes are on the crystal's structure and ground state.", "In r²SCAN+rVV10, a gap as narrow as this crystal's is often half the real one, or less."], "on_the_method": {"known_error": "None applies, since it gives no value."}}, "run_times": {"this_property": ["The learned potential PET-OMat, first guess at the structure, which DFT may not use (8 atoms): 11 s on 4 vCPUs (AMD EPYC).", "The learned potential PET-OMat, screening and relaxations of candidate slabs, 4 runs (at most 128 atoms): from 49 s (1 face) to 3.6 min (13 faces) on 16 vCPUs, summing to 6.6 min.", "r²SCAN+rVV10 single point, 32 runs: from 15 s (16 atoms, 90 k-points) to 3.6 min (64 atoms, 40 k-points, cell with vacuum) on 16 vCPUs, summing to 37 min.", "r²SCAN+rVV10 single point, 4 runs: from 9 s (8 atoms, 128 k-points) to 38 s (16 atoms, 105 k-points) on 4 vCPUs (AMD EPYC), summing to 93 s.", "r²SCAN+rVV10 relaxation in a fixed cell, 13 runs (cell with vacuum): from 23 s (24 atoms, 9 k-points, 4 steps) to 3.6 min (64 atoms, 20 k-points, 5 steps) on 16 vCPUs, summing to 23 min.", "r²SCAN+rVV10 single point with band energies, 5 runs (cell with vacuum): from 61 s (40 atoms, 16 k-points, bands at 20 k-points) to 3.0 min (64 atoms, 15 k-points, bands at 14 k-points) on 16 vCPUs (AMD EPYC), summing to 10 min.", "r²SCAN+rVV10 single point with band energies (8 atoms, 75 k-points, bands at 1 k-point): 5 s on 4 vCPUs (AMD EPYC).", "HSE06 single point with band energies, 2 runs (8 atoms, 75 k-points): 20 s (bands at 2 k-points) and 21 s (bands at 3 k-points) on 16 vCPUs (AMD EPYC).", "HSE06 single point, 4 runs (cell with vacuum): from 5.3 min (24 atoms, 9 k-points) to 55 min (48 atoms, 6 k-points) on 16 vCPUs (AMD EPYC), summing to 2.4 h.", "HSE06 single point, 2 runs (48 atoms, 6 k-points, cell with vacuum): 36 to 37 min each on 32 vCPUs (AMD EPYC).", "Together these used 98 vCPU-hours.", "These runs were for 8 cuts of its faces together."]}}